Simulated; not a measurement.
{"formula": "RbK(O2)2", "space_group": "C2/m", "property": "magnetic ordering temperature, exchange couplings and magnons", "method": {"name": "r²SCAN linear response, with a classical Monte Carlo", "program": "The DFT code and UppASD 6.0.2", "known_error": "Our tests had too few crystals with such spins to give its error."}, "notes": ["These values belong to the calculated collinear order, which may well not be the real one, and another order would have others.", "The spins are turned slightly, with all the electrons free to relax, and the energy is mapped on E = −Σ J e·e over pairs of unit vectors, so a positive J favours parallel spins.", "The response is on a k-mesh of 300 points, with 72 empty bands and a smearing of 0.05 eV.", "The Curie–Weiss temperature is much rougher than an ordering temperature, and can have the wrong sign where couplings compete.", "An element's sites are numbered as they come in the structure.", "The remaining notes are on the crystal's structure and ground state.", "Where the moments lie on non-metals, the gap in r²SCAN can be far narrower than a hybrid functional's.", "r²SCAN can choose the wrong magnetic order, or give one to a crystal that really has none."], "caution": "Some of these results are doubtful; see the notes after them.", "values": {"curie_temperature_K": null}, "structure": {"cell": {"a": 7.832, "b": 4.184, "c": 7.853, "beta": 121.98}, "sites": [["Rb", "2a", 0, 0, 0], ["K", "2d", 0, 0.5, 0.5], ["O", "4i", 0.1915, 0, 0.783], ["O", "4i", 0.2901, 0, 0.6872]], "relaxed_in": "r²SCAN", "starting_structure": "a calculated one from the Alexandria database"}, "ground_state": {"method": "r²SCAN", "program": "dft", "energy_above_hull_meV_per_atom": 1, "magnetic_order": "ferromagnetic"}, "notes_on_the_results": {"notes": ["None of the figures below is given as a value, since its spins lie on molecules or small clusters, whose atoms turn together, and the model takes each atom for a spin of its own.", "Since this calculation closes the gap, none of the figures below is given as a value.", "In this calculation it is a metal, although the ground state has a gap, so what follows are a metal's couplings and may be far from the insulator's. Its spins are O1 0.48 and O2 0.52 μB, with what they induce around them.", "The chief couplings in meV, each with the first atom's number of such neighbours: O1–O2 +229.7 (1 at 1.33 Å), +4.4 (2 at 3.51 Å), +3.0 (1 at 3.62 Å), +2.5 (2 at 4.31 Å); O2–O2 +5.9 (2 at 3.39 Å), +2.1 (4 at 4.44 Å); O1–O1 +2.9 (2 at 3.68 Å), +1.4 (1 at 3.83 Å), +2.3 (4 at 4.44 Å).", "All of one atom's couplings add up to: O1 +272, O2 +277 meV. The model fades them out between 7 and 14 Å, and each sum is of the faded ones, though the chief couplings are given whole.", "In the model this order is stable against every small turn, so no spiral, canting or other order lies lower.", "In a classical Monte Carlo (UppASD) it orders at 246 K, against 1060 K in mean field. Moments this small change their size as they turn, which the model leaves out, so the temperatures may be wrong by a factor of two or more. The Curie–Weiss temperature is +1060 K.", "Magnons, by UppASD's linear spin-wave theory without anisotropy: their band is 2030 meV wide, and the stiffness D of ħω = Dq² is 510 meV Å², the geometric mean of three principal values that run from 380 to 770. That is an exchange stiffness A of 3.7 pJ/m. The higher magnons would be broadened by the electrons' spin flips. The model holds these small moments at a fixed size, so its magnons may be far off.", "The remaining notes are on the crystal's structure and ground state.", "The gap depends on the magnetic order: on the k-points of the final runs in r²SCAN, an order with opposed spins at +2.7 meV per O has a gap about 0.5 eV wider than the given order's."]}, "run_times": {"this_property": ["r²SCAN single point (6 atoms, 128 k-points, spin-polarised, light settings): 13 s on 4 vCPUs (Intel Xeon).", "r²SCAN single point with exchange couplings (6 atoms, 300 k-points, spin-polarised): 4.3 min on 16 vCPUs (Intel Xeon).", "UppASD, classical Heisenberg Monte Carlo temperature scan with the model's ground state and spin waves (4 spins and 816 couplings per cell, supercells of some thousands of spins): 23 s on 16 vCPUs (Intel Xeon).", "Together these used 76 vCPU-minutes."]}}